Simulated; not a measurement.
{"material": "amorphous SiO₂/largely crystalline HfO₂ with an oxide layer of 75% Sn and 25% Ce", "family": "dipole layers between amorphous silica and largely crystalline hafnia", "design": {"dopant": "Sn", "codopant": "Ce", "share": 25}, "added_cations_1e14_per_cm2": {"Ce": 1.81, "Sn": 5.44}, "method": "Learned potentials made this structure. NEP89 quenched the two films, and PET-MAD relaxed them, and then, with every mass set to 25 u, melted the middle of the stack at 5000 K, held it at 3200 K for 4.5 ps, cooled it to 1400 K in 9 ps and then to 100 K, and relaxed it. r²SCAN at 500 eV (PAW, Γ point, dipole correction) then relaxed it for up to 12 steps, towards 0.12 eV/Å. Atoms tagged 0 stayed where the potentials put them, and those tagged 2 moved as one body. The undoped stacks' and crystalline oxides' values were calculated beforehand in the DFT code, with the same PAW files. A threshold shift is the vacuum step of a blank, which is the same stack with a layer of HfO₂, less this stack's.", "check_against_measurements": "This method missed its check: for six elements, differences between mean shifts were 0.32 V off, where 0.25 was allowed and predicting no change gives 0.44. That supports a large change's direction, and not its size. The other quantities are unchecked. No measured shift was compared for Ce. No measured shift was compared for Sn.", "limits": "There is no silicon channel, gate metal or fixed charge, and the layer was put at the interface by hand. The potentials have no explicit long-range electrostatics. PET-MAD's energies favour large dipoles more than r²SCAN's do, so it probably exaggerates differences between layers. The slab's free faces can set its gap. The melt's height is fixed by an assumed volume for each oxide, which the added thickness mostly repeats.", "note": "This is one small glass. Its step scatters from glass to glass by 0.6 to 1.2 V, depending on the layer, so only the mean of many is a prediction. A state's shares are as the DFT code divides it among the atoms, and another division would give other shares.", "zero_of_the_shifts": "The blank only adds HfO₂ to HfO₂, which should shift nothing, yet its vacuum step lies 0.26 ± 0.05 V from that of the stack with no layer, for an unknown cause. So the zero of these shifts is unsure by about that much, and those from the blank were mostly more negative than the measured ones. This layer's mean shift is negative from the blank and positive from the stack with no layer, so the calculation doesn't show which way it moves a threshold.", "threshold_shift_of_all_cells_V": {"mean": -0.17, "standard_error": 0.061, "cells": 120, "mean_from_the_stack_with_no_layer": 0.108}, "r2SCAN": {"vacuum_step_hafnia_less_silica_eV": -2.031, "slab_gap_eV": 1.755, "highest_filled_state_shares": {"O": 0.95, "Si": 0.0, "Hf": 0.03, "Ce": 0.0, "Sn": 0.01}, "lowest_empty_state_shares": {"O": 0.04, "Si": 0.0, "Hf": 0.0, "Ce": 0.96, "Sn": 0.0}, "threshold_shift_V": 0.46, "largest_force_left_eV_per_angstrom": 0.107, "dopants": {"Ce": {"effective_coordination_number": 4.41, "oxygen_bond_angstrom": 2.194, "share_of_its_oxygens_on_Si": 0.64, "share_of_its_oxygens_on_Hf": 0.36}, "Sn": {"effective_coordination_number": 4.82, "oxygen_bond_angstrom": 2.016, "share_of_its_oxygens_on_Si": 0.33, "share_of_its_oxygens_on_Hf": 0.59}}, "Si_O_Si_bridges": 42, "oxygens_on_one_Si": 13, "O_O_bonds": 0}, "structure_from_the_learned_potentials": {"cell_angstrom": [10.5, 10.5, 29.0], "elements": "O Si Si O O Si Si O O Si O O O O O O Si Si O O O O O Si O O O O O Si O O Si Si Si O O O O O Si O Si O O Si O Si O O O O O O Si Si Si O Si O Si O O O O O Si Si Si O O O O O O O Hf O O Hf Hf O Hf O Hf O O Hf O O O Hf O O Hf O Hf O O Hf O O O O Hf O O O Hf Hf O O O Hf O Hf O Hf O O O Hf O Hf O Hf O O O Hf O O Hf O O Hf O Hf O O O Hf O O O Ce Sn O Sn O O Ce O O O Sn O Sn O O O Sn O O O O O Sn", "tags": "011101101001001000001100111100000101100011010011010001100011010011011000122121121211212112122221111211222212211222212111211221121211122122112122111111111111111111111111", "positions_angstrom": [[3.617, 1.126, 7.191], [1.907, 1.773, 14.011], [5.414, 8.627, 12.544], [8.138, 1.24, 10.032], [2.63, 7.328, 5.364], [9.129, 4.894, 11.899], [3.029, 2.178, 11.292], [6.095, 4.151, 5.601], [9.478, 9.785, 15.524], [1.507, 3.139, 5.987], [9.418, 0.23, 5.818], [1.251, 7.599, 9.631], [2.141, 4.634, 5.748], [0.182, 6.115, 5.81], [6.138, 2.925, 9.964], [10.441, 2.784, 5.654], [6.279, 2.517, 5.791], [1.749, 6.162, 6.14], [7.219, 9.412, 6.669], [8.988, 1.961, 7.741], [4.407, 1.606, 11.893], [3.942, 9.082, 13.094], [2.459, 2.173, 5.09], [8.832, 9.543, 6.77], [8.019, 5.548, 12.869], [2.121, 6.388, 13.102], [8.47, 3.763, 10.932], [2.857, 0.562, 14.497], [9.32, 8.074, 6.374], [2.61, 7.685, 8.46], [4.846, 8.746, 6.131], [6.202, 2.205, 7.39], [6.778, 5.261, 6.591], [3.312, 9.508, 14.527], [9.443, 6.507, 6.746], [0.185, 0.868, 9.809], [6.988, 2.031, 12.233], [1.699, 2.822, 7.582], [9.465, 6.393, 8.377], [7.808, 2.2, 5.339], [1.266, 7.624, 13.741], [5.298, 7.764, 11.166], [3.26, 8.761, 5.907], [9.668, 8.48, 10.387], [5.09, 1.649, 5.074], [9.194, 1.832, 6.116], [2.868, 1.668, 9.746], [5.759, 1.073, 12.633], [9.324, 9.931, 8.269], [10.317, 4.19, 12.774], [3.969, 6.852, 8.773], [2.619, 8.9, 7.385], [6.53, 4.688, 8.091], [0.929, 8.723, 12.595], [7.477, 2.508, 10.782], [3.077, 2.262, 8.218], [6.088, 8.315, 7.037], [6.265, 6.781, 6.547], [10.131, 7.066, 9.751], [3.704, 2.631, 16.482], [3.602, 1.123, 5.56], [0.527, 1.674, 14.836], [8.343, 5.433, 6.247], [1.749, 6.509, 7.748], [3.33, 8.91, 9.76], [9.37, 2.618, 19.976], [5.746, 3.326, 8.468], [9.304, 0.913, 8.967], [4.722, 8.019, 9.672], [5.972, 8.356, 8.67], [3.092, 10.142, 5.057], [4.138, 3.494, 8.318], [6.668, 4.495, 18.332], [0.288, 7.892, 21.919], [0.336, 9.643, 23.874], [6.706, 9.566, 20.254], [1.702, 9.642, 22.399], [1.386, 6.088, 20.27], [5.328, 6.219, 15.963], [6.951, 2.635, 22.418], [0.076, 7.876, 19.783], [5.54, 0.89, 21.929], [3.997, 4.545, 15.831], [4.162, 9.54, 20.089], [9.543, 4.386, 23.51], [6.878, 9.58, 16.63], [8.395, 9.639, 23.94], [2.788, 2.697, 18.374], [3.791, 0.757, 18.279], [8.062, 4.385, 22.131], [4.386, 9.464, 15.742], [6.951, 6.136, 22.417], [3.138, 9.64, 23.934], [8.397, 6.139, 23.939], [1.702, 2.641, 22.397], [1.452, 9.746, 20.106], [5.26, 7.838, 19.883], [9.125, 0.853, 17.955], [2.474, 3.343, 14.185], [6.954, 9.637, 22.413], [6.579, 0.877, 18.504], [1.584, 9.897, 16.927], [5.581, 2.635, 23.89], [5.535, 4.385, 21.931], [1.701, 6.142, 22.399], [2.817, 7.892, 22.115], [9.208, 7.839, 17.914], [8.065, 7.887, 22.126], [9.541, 7.888, 23.509], [5.292, 4.421, 19.805], [4.083, 7.938, 18.022], [5.537, 7.881, 21.931], [8.396, 2.635, 23.943], [9.543, 0.888, 23.508], [5.582, 6.134, 23.89], [0.05, 1.002, 19.758], [0.285, 4.39, 21.918], [5.14, 0.852, 19.9], [5.284, 4.47, 14.223], [9.43, 9.626, 19.836], [0.338, 2.641, 23.875], [7.837, 2.752, 18.471], [6.664, 2.723, 20.239], [4.284, 4.389, 23.512], [5.58, 9.638, 23.88], [2.647, 6.051, 18.386], [4.139, 2.677, 19.924], [2.819, 0.889, 22.113], [1.461, 2.563, 20.289], [4.284, 7.888, 23.512], [7.061, 2.494, 16.593], [6.661, 7.756, 18.356], [7.826, 9.687, 18.53], [2.815, 4.394, 22.116], [0.337, 6.139, 23.876], [2.699, 9.466, 18.452], [0.29, 0.895, 21.918], [4.285, 0.888, 23.51], [4.11, 6.162, 19.953], [2.613, 5.789, 16.359], [8.068, 0.888, 22.123], [7.963, 6.062, 18.583], [3.138, 2.64, 23.926], [3.138, 6.142, 23.931], [9.156, 4.399, 18.209], [5.556, 1.163, 16.283], [1.718, 4.542, 12.743], [5.602, 1.129, 14.222], [0.072, 4.356, 19.819], [9.378, 6.208, 19.991], [6.698, 6.126, 20.288], [0.999, 9.619, 10.708], [1.839, 1.581, 12.333], [1.478, 7.738, 18.38], [7.794, 6.679, 15.848], [9.349, 7.898, 15.862], [4.061, 4.484, 18.067], [6.647, 5.884, 14.27], [2.816, 3.79, 11.309], [2.174, 8.416, 14.821], [1.497, 4.353, 18.381], [0.13, 0.602, 16.461], [6.125, 10.044, 12.188], [9.935, 5.929, 10.905], [1.03, 1.63, 18.028], [10.48, 7.024, 14.534], [6.131, 7.757, 13.713], [5.6, 8.048, 16.526]]}, "structure_after_r2SCAN": {"cell_angstrom": [10.5, 10.5, 29.0], "elements": "O Si Si O O Si Si O O Si O O O O O O Si Si O O O O O Si O O O O O Si O O Si Si Si O O O O O Si O Si O O Si O Si O O O O O O Si Si Si O Si O Si O O O O O Si Si Si O O O O O O O Hf O O Hf Hf O Hf O Hf O O Hf O O O Hf O O Hf O Hf O O Hf O O O O Hf O O O Hf Hf O O O Hf O Hf O Hf O O O Hf O Hf O Hf O O O Hf O O Hf O O Hf O Hf O O O Hf O O O Ce Sn O Sn O O Ce O O O Sn O Sn O O O Sn O O O O O Sn", "tags": "011101101001001000001100111100000101100011010011010001100011010011011000122121121211212112122221111211222212211222212111211221121211122122112122111111111111111111111111", "positions_angstrom": [[3.617, 1.126, 7.191], [2.074, 1.668, 13.909], [5.617, 8.528, 12.451], [8.115, 1.189, 9.99], [2.63, 7.328, 5.364], [9.323, 4.793, 11.782], [3.2, 2.062, 11.221], [6.095, 4.151, 5.601], [9.744, 9.64, 15.246], [1.507, 3.139, 5.987], [9.418, 0.23, 5.818], [1.265, 7.644, 9.584], [2.141, 4.634, 5.748], [0.182, 6.115, 5.81], [6.172, 2.947, 9.964], [10.441, 2.784, 5.654], [6.279, 2.517, 5.791], [1.749, 6.162, 6.14], [7.219, 9.412, 6.669], [8.988, 1.961, 7.741], [4.56, 1.38, 11.728], [4.186, 9.053, 13.024], [2.459, 2.173, 5.09], [8.832, 9.543, 6.77], [8.264, 5.484, 12.778], [2.357, 6.284, 12.906], [8.586, 3.696, 10.841], [2.959, 0.428, 14.437], [9.32, 8.074, 6.374], [2.61, 7.685, 8.46], [4.846, 8.746, 6.131], [6.202, 2.205, 7.39], [6.778, 5.261, 6.591], [3.512, 9.408, 14.446], [9.443, 6.507, 6.746], [0.185, 0.897, 9.799], [7.086, 1.987, 12.191], [1.699, 2.822, 7.582], [9.465, 6.393, 8.377], [7.808, 2.2, 5.339], [1.52, 7.498, 13.618], [5.366, 7.644, 11.116], [3.26, 8.761, 5.907], [9.7, 8.435, 10.42], [5.09, 1.649, 5.074], [9.194, 1.832, 6.116], [2.896, 1.591, 9.698], [5.922, 0.917, 12.49], [9.324, 9.931, 8.269], [10.52, 4.038, 12.607], [3.969, 6.852, 8.773], [2.619, 8.9, 7.385], [6.53, 4.688, 8.091], [1.15, 8.655, 12.551], [7.526, 2.491, 10.729], [3.077, 2.262, 8.218], [6.088, 8.315, 7.037], [6.265, 6.781, 6.547], [10.18, 7.052, 9.725], [3.983, 2.444, 16.275], [3.602, 1.123, 5.56], [0.671, 1.613, 14.69], [8.343, 5.433, 6.247], [1.749, 6.509, 7.748], [3.368, 8.91, 9.786], [9.659, 2.427, 19.752], [5.746, 3.326, 8.468], [9.308, 0.909, 8.95], [4.735, 7.999, 9.664], [5.972, 8.356, 8.67], [3.092, 10.142, 5.057], [4.138, 3.494, 8.318], [6.948, 4.306, 18.082], [0.567, 7.693, 21.68], [0.616, 9.445, 23.634], [6.972, 9.367, 20.02], [1.982, 9.443, 22.16], [1.647, 5.875, 20.033], [5.575, 6.064, 15.791], [7.23, 2.436, 22.178], [0.337, 7.698, 19.552], [5.819, 0.691, 21.69], [4.234, 4.359, 15.627], [4.422, 9.336, 19.859], [9.822, 4.187, 23.27], [7.163, 9.381, 16.388], [8.674, 9.44, 23.7], [3.057, 2.502, 18.158], [4.042, 0.569, 18.065], [8.342, 4.186, 21.891], [4.572, 9.356, 15.681], [7.23, 5.937, 22.178], [3.417, 9.441, 23.694], [8.676, 5.94, 23.7], [1.981, 2.442, 22.157], [1.727, 9.569, 19.872], [5.525, 7.637, 19.655], [9.379, 0.66, 17.74], [2.666, 3.23, 14.081], [7.234, 9.438, 22.174], [6.834, 0.685, 18.278], [1.736, 9.691, 16.764], [5.86, 2.436, 23.65], [5.815, 4.186, 21.692], [1.98, 5.943, 22.16], [3.096, 7.693, 21.876], [9.48, 7.688, 17.687], [8.345, 7.688, 21.886], [9.82, 7.689, 23.27], [5.578, 4.231, 19.568], [4.347, 7.736, 17.808], [5.816, 7.682, 21.691], [8.675, 2.436, 23.703], [9.822, 0.69, 23.269], [5.861, 5.935, 23.65], [0.337, 0.802, 19.526], [0.565, 4.192, 21.678], [5.396, 0.647, 19.678], [5.526, 4.324, 14.034], [9.692, 9.444, 19.616], [0.618, 2.442, 23.635], [8.125, 2.572, 18.244], [6.952, 2.539, 20.0], [4.563, 4.19, 23.272], [5.86, 9.439, 23.641], [2.917, 5.856, 18.171], [4.431, 2.488, 19.691], [3.099, 0.691, 21.874], [1.751, 2.358, 20.058], [4.564, 7.689, 23.272], [7.378, 2.298, 16.366], [6.914, 7.577, 18.116], [8.093, 9.5, 18.311], [3.095, 4.195, 21.876], [0.616, 5.94, 23.636], [2.961, 9.275, 18.21], [0.57, 0.696, 21.678], [4.565, 0.689, 23.27], [4.383, 5.962, 19.74], [2.87, 5.606, 16.146], [8.347, 0.689, 21.883], [8.228, 5.878, 18.317], [3.418, 2.442, 23.686], [3.418, 5.943, 23.691], [9.437, 4.209, 17.985], [5.818, 1.0, 16.115], [1.904, 4.441, 12.639], [5.692, 0.906, 14.068], [0.342, 4.168, 19.582], [9.646, 6.034, 19.732], [6.98, 5.935, 20.039], [1.019, 9.635, 10.688], [2.01, 1.467, 12.248], [1.763, 7.541, 18.186], [8.076, 6.473, 15.692], [9.57, 7.77, 15.64], [4.337, 4.295, 17.847], [6.872, 5.746, 14.133], [3.068, 3.678, 11.278], [2.462, 8.224, 14.712], [1.77, 4.155, 18.156], [0.348, 0.452, 16.249], [6.376, 9.91, 12.04], [10.121, 5.852, 10.827], [1.282, 1.474, 17.794], [10.756, 6.844, 14.404], [6.331, 7.642, 13.621], [5.829, 7.905, 16.32]]}, "run_times": ["melt and quench of 2 cells with the learned potential PET-MAD, 64 runs (168 atoms): 2,030 to 7,468 s each on 4 vCPUs (AMD EPYC, Intel Xeon).", "r²SCAN relaxation, 128 runs (168 atoms): 374 to 7,427 s each on 16 vCPUs (AMD EPYC, Intel Xeon).", "HSE06 single point, 3 runs (168 atoms): 549 to 1,929 s each on 16 vCPUs (AMD EPYC, Intel Xeon)."]}